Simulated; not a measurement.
{"reaction": "WF5(NH2) → WF5 + NH2", "what": "Loss of NH2 from amidopentafluorotungsten as a radical, in the gas", "ligands": {"NH2": "amido"}, "about": "Each species is calculated as one uncharged molecule in vacuum, in its lowest form found, whatever its form in a real solid, liquid or vapour. Molecules are chosen to fill series, and some have never been made.", "series": ["Loss of X from WF5X as a radical, in the gas", "Loss of NH2 from W(NH2)Z5 as a radical, in the gas"], "method": {"program": "The DFT code, in Gaussian basis sets, with all electrons and scalar relativity (X2C).", "structures": "Shapes, conformers and spins were searched with the learned potential OrbMol-v2. The lowest few of each spin were then relaxed in PBE0-D3(BJ), which also gave the harmonic vibrations. That used x2c-TZVPPall on C and H, and the energies' basis on other atoms.", "energies": "Single points on those structures, each with a search for lower electronic states, in x2c-TZVPPall (quadruple zeta from K on) with added diffuse functions, and with no counterpoise correction. Open shells are unrestricted, and so is a singlet where that lowers it. Each species has the spin that is lowest in ωB97M-V, which is the main method. ωB97M(2) is a double hybrid. Its second-order term can fail badly for a partly filled d shell, above all in the first row.", "CCSD(T)": "On restricted Hartree–Fock orbitals, in x2c-TZVPPall, plus MP2's change on going to x2c-QZVPPall with added diffuse functions. Hf to Hg instead have cc-pwCVTZ-PP and cc-pwCVQZ-PP, with core potentials. The valence is correlated, with any shells just under it, and the rest is frozen. It isn't extrapolated to a complete basis.", "thermal_terms": "An ideal gas at 1 bar, of rigid rotors with PBE0-D3(BJ)'s unscaled harmonic vibrations. The entropy of modes under about 100 cm⁻¹ is damped by Grimme's formula. Only one conformer counts, so entropies and free energies of floppy molecules are rough. All the methods share these terms, and the spin–orbit shift.", "charges_and_bond_orders": "Intrinsic charges and spin populations come from the DFT code's own form of intrinsic atomic orbitals, and bond orders are Wiberg–Mayer indices in similar orbitals.", "spin_orbit_coupling": "Its shift is that of self-consistent two-component PBE0, in a triple-zeta basis with spin–orbit core potentials on heavy atoms. A light degenerate radical has its first-order lowering instead, and a free F, Cl or Br atom has its hydride's shift plus that lowering (an atom's from the DFT code's built-in PBE atom)."}, "check_against_measurements": "This reaction counts as unchecked, as the check had too few cases like it. On 30 measured transition metals' bond enthalpies (nearly all to F, Cl or methyl, and none of them to Zr or Hf), ωB97M-V is off by a mean of 18 kJ/mol (4.8%), and passes the marks that were set beforehand.", "check_of_the_search": "Of 139 random reactions that were searched again, with 2.5 times the effort and other random starts, 0 of 263 species and 2 of 32 saddles came out over 4 kJ/mol lower. The largest fall in a barrier was 41 kJ/mol (13%). The reaction enthalpies moved by a mean of 0.1 kJ/mol (0.04%). That leaves out 1 whose repeat hadn't ended.", "products_less_reactants": {"enthalpy_at_298_K_kJ_per_mol": {"ωB97M-V": 318.4, "PBE0-D3(BJ)": 326.3, "r²SCAN-D4": 347.3, "ωB97M(2)": 336.6, "CCSD(T)": 333.9}, "agreement": "The 5 values agree on its sign. They span 29 kJ/mol, or 9% of ωB97M-V's.", "its_parts_kJ_per_mol": {"ωB97M-V electronic energy": 341.5, "spin–orbit shift": -7.8, "PBE0-D3(BJ) zero-point energy": -22.1, "heating to 298 K": 6.9}, "PBE0-D3(BJ)_entropy_at_298_K_J_per_mol_K": 181, "ωB97M-V_Gibbs_energy_at_1_bar_kJ_per_mol": {"298 K": 264, "500 K": 228, "700 K": 193}, "D3(BJ)_dispersion's_part_of_PBE0's_value_kJ_per_mol": 6.6}, "the_broken_bond_in_PBE0-D3(BJ)": {"ligand": "NH2", "distances_Å": {"W–N": 1.93}, "bond_order": 1.12, "relaxed_force_constant_N_per_m": 444, "ligand's_intrinsic_charge_e": -0.16, "ligand's_Bader_charge_e": -0.34, "electronic_energy_to_part_the_unrelaxed_fragments_kJ_per_mol": 432, "their_relaxation_afterwards_kJ_per_mol": {"the rest": -78, "the ligand": -5}}, "ceilings_on_the_rate": {"method": "A rough ceiling, as no path was searched: the equilibrium constant, times the rate at which the two products would rejoin if every collision of hard spheres 5 Å across did so, and at most kT/h. A barrier to rejoining, a change of spin or the need to line up makes the real rate lower, perhaps by powers of ten. It's the forward rate alone, in the high-pressure limit, so a small molecule at a reactor's pressure can be far slower, and a surface far faster. The rates aren't checked against measurements, and an error of 10 kJ/mol changes one 8-fold at 300 °C. The methods share their entropies, whose error can be tenfold too, and isn't in the spread.", "200 °C": {"log10_of_the_rate_per_s": {"ωB97M-V": -15.7, "PBE0-D3(BJ)": -16.6, "r²SCAN-D4": -18.9, "ωB97M(2)": -17.7, "CCSD(T)": -17.4}, "spread_across_methods_in_powers_of_ten": 3.2, "in_ωB97M-V": {"set_by": "the products' parting", "ΔH_kJ_per_mol": 318, "log10_of_the_prefactor_of_exp(−ΔH/RT)_per_s": 19.4}}, "300 °C": {"log10_of_the_rate_per_s": {"ωB97M-V": -9.7, "PBE0-D3(BJ)": -10.4, "r²SCAN-D4": -12.3, "ωB97M(2)": -11.3, "CCSD(T)": -11.1}, "spread_across_methods_in_powers_of_ten": 2.6, "in_ωB97M-V": {"set_by": "the products' parting", "ΔH_kJ_per_mol": 317, "log10_of_the_prefactor_of_exp(−ΔH/RT)_per_s": 19.3}}, "400 °C": {"log10_of_the_rate_per_s": {"ωB97M-V": -5.4, "PBE0-D3(BJ)": -6.0, "r²SCAN-D4": -7.7, "ωB97M(2)": -6.8, "CCSD(T)": -6.6}, "spread_across_methods_in_powers_of_ten": 2.2, "in_ωB97M-V": {"set_by": "the products' parting", "ΔH_kJ_per_mol": 316, "log10_of_the_prefactor_of_exp(−ΔH/RT)_per_s": 19.1}}}, "species": [{"species": "WF5(NH2)", "name": "amidopentafluorotungsten", "formula": "H2F5NW", "spin": "singlet", "starts_relaxed": {"by the learned potential": 24, "by DFT, until clearly higher": 1}, "in_PBE0-D3(BJ)": {"bonds_to_the_centre": [{"ligand": "F", "count": 2, "distances_Å": {"W–F": 1.85}, "bond_order": 0.76, "relaxed_force_constant_N_per_m": 463, "ligand's_intrinsic_charge_e": -0.45}, {"ligand": "F", "count": 1, "distances_Å": {"W–F": 1.866}, "bond_order": 0.73, "relaxed_force_constant_N_per_m": 444, "ligand's_intrinsic_charge_e": -0.46}, {"ligand": "F", "count": 2, "distances_Å": {"W–F": 1.834}, "bond_order": 0.82, "relaxed_force_constant_N_per_m": 464, "ligand's_intrinsic_charge_e": -0.42}, {"ligand": "NH2", "count": 1, "distances_Å": {"W–N": 1.93}, "bond_order": 1.12, "relaxed_force_constant_N_per_m": 444, "ligand's_intrinsic_charge_e": -0.16}], "angles_degrees": {"F–W–F": [84, 91, 96, 167], "F–W–N": [84, 96, 180]}, "centre's_charge_e": {"intrinsic": 2.36, "Bader": 3.43}, "dipole_moment_D": 3.84, "highest_filled_level_eV": -9.41, "orbital_gap_eV": 5.44, "zero_point_energy_kJ_per_mol": 100.4, "entropy_at_298_K_J_per_mol_K": 387, "strongest_harmonic_infrared_bands_[cm⁻¹,km/mol]": [[679, 103], [693, 590], [722, 197], [1552, 77], [3573, 111]], "atoms_Å": "W 0.000 0.000 0.000; F -0.289 1.714 0.635; F 0.804 0.889 -1.430; F 0.464 -1.519 -0.950; F 1.516 -0.147 1.021; F -1.689 -0.042 -0.713; N -0.830 -0.919 1.480; H -1.809 -1.164 1.516; H -0.337 -1.212 2.312"}}, {"species": "WF5", "name": "tungsten pentafluoride", "formula": "F5W", "spin": "doublet", "⟨S²⟩_in_ωB97M-V": 0.752, "starts_relaxed": {"by the learned potential": 16, "by DFT, until clearly higher": 5}, "in_PBE0-D3(BJ)": {"bonds_to_the_centre": [{"ligand": "F", "count": 2, "distances_Å": {"W–F": 1.826}, "bond_order": 0.88, "relaxed_force_constant_N_per_m": 272, "ligand's_intrinsic_charge_e": -0.42}, {"ligand": "F", "count": 2, "distances_Å": {"W–F": 1.882}, "bond_order": 0.73, "relaxed_force_constant_N_per_m": 450, "ligand's_intrinsic_charge_e": -0.5}, {"ligand": "F", "count": 1, "distances_Å": {"W–F": 1.805}, "bond_order": 0.89, "relaxed_force_constant_N_per_m": 545, "ligand's_intrinsic_charge_e": -0.4}], "angles_degrees": {"F–W–F": [90, 109, 125, 126, 179]}, "centre's_charge_e": {"intrinsic": 2.25, "Bader": 3.08}, "centre's_intrinsic_spin_population": 0.84, "dipole_moment_D": 0.73, "highest_filled_level_eV": -6.92, "orbital_gap_eV": 3.11, "zero_point_energy_kJ_per_mol": 27.9, "entropy_at_298_K_J_per_mol_K": 373, "strongest_harmonic_infrared_bands_[cm⁻¹,km/mol]": [[194, 22], [647, 177], [663, 285], [748, 157], [760, 21]], "atoms_Å": "W 0.000 0.000 0.000; F -0.777 -0.632 -1.526; F -0.736 -1.440 0.963; F 1.660 -0.736 0.181; F 0.746 1.425 -0.978; F -0.762 1.170 1.144"}}, {"species": "NH2", "name": "aminyl radical", "formula": "H2N", "smiles": "[NH2]", "spin": "doublet", "⟨S²⟩_in_ωB97M-V": 0.753}], "run_times": ["search over shapes, conformers and spins, with the learned potential OrbMol-v2, 3 runs (3 to 9 atoms): 13 to 57 s each on 4 vCPUs (AMD EPYC).", "PBE0-D3(BJ) relaxations and vibrations, in the DFT code, 3 runs (3 to 9 atoms): 11 to 1,628 s each on 4 vCPUs (AMD EPYC).", "single points in four functionals, with PBE0's charges and bond orders, in the DFT code, 3 runs (3 to 9 atoms): 13 to 118 s each on 4 vCPUs (AMD EPYC).", "PBE0 single points without and with spin–orbit coupling, in the DFT code, 3 runs (3 to 9 atoms): 6 to 35 s each on 4 vCPUs (AMD EPYC).", "CCSD(T) in a triple-zeta basis, and MP2 in a quadruple-zeta one, in the DFT code, 2 runs (6 to 9 atoms): 89 to 285 s each on 16 vCPUs (AMD EPYC).", "CCSD(T) in a triple-zeta basis, and MP2 in a quadruple-zeta one, in the DFT code (3 atoms): 6 s on 4 vCPUs (AMD EPYC).", "PBE0-D3(BJ) single points of the two unrelaxed fragments, in the DFT code (6 atoms): 23 s on 4 vCPUs (AMD EPYC)."]}